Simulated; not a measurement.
{"material": "amorphous SiO₂/largely crystalline HfO₂ with an oxide layer of 50% Ga and 50% V", "family": "dipole layers between amorphous silica and largely crystalline hafnia", "design": {"dopant": "V", "codopant": "Ga", "share": 50}, "added_cations_1e14_per_cm2": {"Ga": 3.63, "V": 3.63}, "method": "Learned potentials made this structure. NEP89 quenched the two films, and PET-MAD relaxed them, and then, with every mass set to 25 u, melted the middle of the stack at 5000 K, held it at 3200 K for 4.5 ps, cooled it to 1400 K in 9 ps and then to 100 K, and relaxed it. r²SCAN at 500 eV (PAW, Γ point, dipole correction) then relaxed it for up to 12 steps, towards 0.12 eV/Å. Atoms tagged 0 stayed where the potentials put them, and those tagged 2 moved as one body. The undoped stacks' and crystalline oxides' values were calculated beforehand in the DFT code, with the same PAW files. A threshold shift is the vacuum step of a blank, which is the same stack with a layer of HfO₂, less this stack's.", "check_against_measurements": "This method missed its check: for six elements, differences between mean shifts were 0.32 V off, where 0.25 was allowed and predicting no change gives 0.44. That supports a large change's direction, and not its size. The other quantities are unchecked. No measured shift was compared for Ga. No measured shift was compared for V.", "limits": "There is no silicon channel, gate metal or fixed charge, and the layer was put at the interface by hand. The potentials have no explicit long-range electrostatics. PET-MAD's energies favour large dipoles more than r²SCAN's do, so it probably exaggerates differences between layers. The slab's free faces can set its gap. The melt's height is fixed by an assumed volume for each oxide, which the added thickness mostly repeats.", "note": "This is one small glass. Its step scatters from glass to glass by 0.6 to 1.2 V, depending on the layer, so only the mean of many is a prediction. A state's shares are as the DFT code divides it among the atoms, and another division would give other shares.", "zero_of_the_shifts": "The blank only adds HfO₂ to HfO₂, which should shift nothing, yet its vacuum step lies 0.26 ± 0.05 V from that of the stack with no layer, for an unknown cause. So the zero of these shifts is unsure by about that much, and those from the blank were mostly more negative than the measured ones. This layer's mean shift is negative from the blank and positive from the stack with no layer, so the calculation doesn't show which way it moves a threshold.", "threshold_shift_of_all_cells_V": {"mean": -0.063, "standard_error": 0.073, "cells": 124, "mean_from_the_stack_with_no_layer": 0.216}, "r2SCAN": {"vacuum_step_hafnia_less_silica_eV": -2.738, "slab_gap_eV": 2.822, "highest_filled_state_shares": {"Si": 0.03, "O": 0.97, "Hf": 0.0, "V": 0.0, "Ga": 0.0}, "lowest_empty_state_shares": {"Si": 0.0, "O": 0.26, "Hf": 0.03, "V": 0.7, "Ga": 0.0}, "threshold_shift_V": 2.117, "largest_force_left_eV_per_angstrom": 0.038, "dopants": {"Ga": {"effective_coordination_number": 4.02, "oxygen_bond_angstrom": 1.852, "share_of_its_oxygens_on_Si": 0.27, "share_of_its_oxygens_on_Hf": 0.47}, "V": {"effective_coordination_number": 3.66, "oxygen_bond_angstrom": 1.704, "share_of_its_oxygens_on_Si": 0.31, "share_of_its_oxygens_on_Hf": 0.38}}, "Si_O_Si_bridges": 42, "oxygens_on_one_Si": 12, "O_O_bonds": 0}, "structure_from_the_learned_potentials": {"cell_angstrom": [10.5, 10.5, 30.0], "elements": "Si O O Si Si O O O O Si O O O Si O Si O Si O O O O Si O Si Si Si Si O O Si O O O Si Si Si Si O O O O Si O O O Si O O O O O O O O Si O O O O O O O O O Si O Si O Si O Si O O O Hf O O Hf O Hf Hf Hf O O Hf Hf O Hf O O O Hf O Hf O O O O O Hf Hf O O Hf O Hf O O O O O O Hf Hf O O Hf O O O O O Hf O Hf O O O Hf O Hf O O O Hf Hf O O Hf O O O O O O V V Ga O O O Ga Ga O O O O V Ga O O O O O O V O", "tags": "011110101110101011011100011100110011010010000101001111111101111000100001212211212121211222211211112122212211112111122122121122222212211212112121111111111111111111111111", "positions_angstrom": [[6.169, 8.598, 8.836], [9.994, 8.888, 10.372], [9.943, 3.111, 10.08], [9.486, 10.199, 11.25], [7.627, 5.813, 11.58], [3.147, 6.063, 7.077], [3.701, 5.738, 10.638], [7.966, 6.501, 6.334], [5.335, 7.95, 10.077], [1.855, 7.759, 13.546], [0.929, 4.127, 15.194], [3.481, 0.656, 8.497], [5.41, 6.915, 15.028], [1.668, 5.991, 7.768], [1.006, 7.109, 14.78], [1.436, 3.488, 6.468], [3.901, 8.68, 18.799], [1.415, 0.255, 12.9], [7.749, 8.847, 9.028], [10.262, 0.567, 17.207], [4.947, 1.12, 10.54], [1.924, 6.91, 12.15], [9.06, 3.06, 6.814], [9.16, 4.525, 7.458], [2.323, 1.757, 8.685], [10.248, 4.061, 11.315], [4.851, 5.464, 15.513], [2.122, 6.081, 10.771], [2.502, 4.258, 5.455], [5.231, 5.897, 5.677], [8.85, 7.905, 9.754], [8.817, 4.776, 11.465], [0.892, 1.212, 9.206], [1.892, 6.64, 9.247], [5.034, 6.591, 10.935], [10.155, 3.87, 14.262], [6.396, 6.218, 6.821], [4.853, 7.891, 13.838], [6.425, 4.864, 7.758], [9.197, 1.808, 7.847], [4.916, 7.098, 12.445], [5.918, 7.503, 7.677], [6.14, 3.351, 7.181], [2.119, 2.193, 7.132], [5.834, 2.175, 8.251], [2.874, 2.597, 10.004], [3.899, 4.96, 6.105], [1.266, 9.16, 13.016], [10.445, 3.09, 5.874], [4.702, 3.563, 6.432], [1.734, 5.97, 17.221], [2.709, 0.79, 12.081], [1.035, 4.911, 10.902], [0.081, 3.424, 12.768], [6.268, 5.539, 10.756], [3.668, 1.864, 11.27], [4.171, 2.911, 12.362], [8.902, 0.722, 10.142], [7.493, 2.953, 6.299], [3.259, 5.413, 15.103], [8.21, 7.22, 11.073], [0.105, 0.594, 12.011], [2.6, 3.72, 17.05], [9.209, 6.753, 8.665], [0.376, 6.528, 6.847], [5.028, 0.92, 8.916], [7.151, 5.869, 13.131], [9.854, 1.72, 9.33], [5.696, 10.062, 8.416], [9.309, 6.097, 7.217], [1.32, 4.409, 7.828], [2.064, 4.884, 16.02], [7.446, 10.198, 22.727], [9.187, 2.731, 14.863], [2.192, 2.463, 24.493], [5.697, 3.834, 23.017], [6.007, 9.246, 17.158], [9.044, 8.665, 17.446], [3.948, 6.418, 24.12], [9.672, 6.078, 17.394], [2.196, 3.833, 23.02], [5.477, 10.055, 18.859], [9.196, 9.084, 23.02], [3.872, 2.065, 15.362], [5.699, 5.272, 24.544], [7.46, 2.62, 20.371], [0.368, 7.525, 20.499], [7.445, 7.672, 22.536], [0.448, 6.419, 24.12], [0.443, 7.671, 22.536], [9.196, 7.714, 24.493], [3.538, 0.49, 19.837], [2.236, 9.829, 18.773], [5.698, 0.022, 24.543], [2.3, 4.644, 18.927], [7.506, 4.099, 18.955], [4.073, 3.364, 18.839], [9.263, 3.653, 20.922], [2.193, 7.712, 24.495], [8.939, 1.414, 19.728], [2.195, 9.083, 23.021], [7.448, 6.419, 24.119], [3.941, 7.671, 22.537], [4.925, 1.18, 17.652], [0.446, 1.17, 24.118], [0.446, 10.197, 22.73], [0.309, 2.312, 20.345], [6.424, 6.699, 19.357], [2.209, 8.553, 20.825], [0.397, 3.544, 18.772], [0.442, 2.421, 22.534], [5.996, 1.261, 20.137], [0.778, 0.445, 19.777], [9.412, 5.018, 18.976], [7.463, 7.938, 20.415], [9.196, 0.022, 24.543], [3.94, 2.421, 22.534], [5.567, 5.014, 18.953], [0.448, 4.948, 22.73], [2.197, 0.021, 24.544], [2.212, 3.287, 20.722], [5.694, 2.464, 24.489], [9.002, 6.538, 20.251], [0.308, 7.581, 16.645], [2.199, 5.271, 24.545], [3.947, 1.17, 24.118], [9.193, 2.464, 24.489], [3.946, 4.947, 22.73], [5.694, 7.714, 24.491], [9.196, 3.835, 23.018], [9.471, 5.36, 14.2], [7.447, 1.17, 24.116], [3.946, 10.197, 22.73], [7.225, 2.17, 16.691], [3.774, 5.92, 19.777], [5.696, 9.085, 23.019], [4.175, 2.213, 20.466], [7.442, 2.423, 22.533], [5.691, 3.754, 20.885], [9.472, 10.089, 18.911], [9.197, 5.272, 24.543], [9.351, 8.987, 20.86], [7.447, 4.95, 22.728], [5.547, 8.757, 20.863], [2.36, 1.008, 17.377], [7.474, 9.62, 19.299], [3.64, 2.068, 17.016], [7.978, 6.143, 14.644], [4.937, 2.776, 13.96], [7.943, 10.457, 15.24], [8.325, 9.767, 12.242], [5.005, 5.318, 17.123], [7.586, 8.989, 16.439], [3.928, 7.697, 20.456], [1.328, 0.828, 14.459], [3.304, 8.179, 14.132], [10.327, 9.315, 15.336], [0.886, 5.758, 19.858], [0.798, 10.466, 15.96], [7.491, 9.427, 13.724], [0.559, 8.513, 18.761], [5.51, 4.278, 14.704], [6.548, 1.873, 14.032], [7.48, 5.382, 15.936], [8.039, 7.931, 14.898], [5.723, 9.231, 13.778], [7.734, 1.756, 15.245], [1.794, 9.19, 16.768]]}, "structure_after_r2SCAN": {"cell_angstrom": [10.5, 10.5, 30.0], "elements": "Si O O Si Si O O O O Si O O O Si O Si O Si O O O O Si O Si Si Si Si O O Si O O O Si Si Si Si O O O O Si O O O Si O O O O O O O O Si O O O O O O O O O Si O Si O Si O Si O O O Hf O O Hf O Hf Hf Hf O O Hf Hf O Hf O O O Hf O Hf O O O O O Hf Hf O O Hf O Hf O O O O O O Hf Hf O O Hf O O O O O Hf O Hf O O O Hf O Hf O O O Hf Hf O O Hf O O O O O O V V Ga O O O Ga Ga O O O O V Ga O O O O O O V O", "tags": "011110101110101011011100011100110011010010000101001111111101111000100001212211212121211222211211112122212211112111122122121122222212211212112121111111111111111111111111", "positions_angstrom": [[6.169, 8.598, 8.836], [10.061, 8.922, 10.279], [9.984, 3.124, 10.062], [9.58, 10.205, 11.204], [7.751, 5.846, 11.58], [3.147, 6.063, 7.077], [3.792, 5.728, 10.585], [7.966, 6.501, 6.334], [5.384, 7.944, 10.1], [2.027, 7.819, 13.469], [1.186, 4.152, 15.109], [3.481, 0.656, 8.497], [5.592, 7.009, 14.996], [1.668, 5.991, 7.768], [1.21, 7.154, 14.717], [1.436, 3.488, 6.468], [4.228, 8.804, 18.713], [1.516, 0.307, 12.826], [7.749, 8.847, 9.028], [10.519, 0.676, 17.141], [4.989, 1.152, 10.528], [2.062, 6.954, 12.095], [9.06, 3.06, 6.814], [9.16, 4.525, 7.458], [2.323, 1.757, 8.685], [10.341, 4.057, 11.294], [5.078, 5.533, 15.428], [2.216, 6.076, 10.741], [2.502, 4.258, 5.455], [5.231, 5.897, 5.677], [8.887, 7.935, 9.723], [8.929, 4.797, 11.487], [0.892, 1.212, 9.206], [1.892, 6.64, 9.247], [5.124, 6.567, 10.932], [10.368, 3.887, 14.232], [6.396, 6.218, 6.821], [5.008, 7.933, 13.782], [6.425, 4.864, 7.758], [9.197, 1.808, 7.847], [5.019, 7.035, 12.455], [5.918, 7.503, 7.677], [6.14, 3.351, 7.181], [2.119, 2.193, 7.132], [5.834, 2.175, 8.251], [2.902, 2.633, 9.972], [3.899, 4.96, 6.105], [1.404, 9.213, 12.964], [10.445, 3.09, 5.874], [4.702, 3.563, 6.432], [2.03, 6.03, 17.112], [2.804, 0.858, 12.038], [1.145, 4.9, 10.923], [0.197, 3.389, 12.734], [6.383, 5.538, 10.779], [3.734, 1.939, 11.229], [4.271, 3.002, 12.3], [8.909, 0.739, 10.159], [7.493, 2.953, 6.299], [3.497, 5.464, 14.971], [8.312, 7.254, 11.072], [0.2, 0.616, 11.948], [2.919, 3.785, 16.931], [9.209, 6.753, 8.665], [0.376, 6.528, 6.847], [5.028, 0.92, 8.916], [7.337, 5.948, 13.154], [9.854, 1.72, 9.33], [5.696, 10.062, 8.416], [9.309, 6.097, 7.217], [1.32, 4.409, 7.828], [2.323, 4.934, 15.905], [7.822, 10.295, 22.627], [9.424, 2.777, 14.916], [2.568, 2.559, 24.392], [6.072, 3.931, 22.917], [6.331, 9.342, 17.105], [9.348, 8.73, 17.436], [4.324, 6.514, 24.02], [9.969, 6.162, 17.291], [2.572, 3.929, 22.919], [5.816, 10.173, 18.774], [9.571, 9.181, 22.92], [4.14, 2.069, 15.225], [6.075, 5.369, 24.443], [7.821, 2.736, 20.267], [0.736, 7.627, 20.399], [7.82, 7.769, 22.436], [0.824, 6.516, 24.02], [0.819, 7.768, 22.435], [9.572, 7.81, 24.393], [3.864, 0.626, 19.747], [2.576, 9.964, 18.648], [6.074, 0.119, 24.442], [2.66, 4.764, 18.802], [7.863, 4.195, 18.848], [4.418, 3.493, 18.745], [9.629, 3.77, 20.828], [2.569, 7.809, 24.395], [9.304, 1.534, 19.654], [2.571, 9.18, 22.921], [7.824, 6.516, 24.019], [4.317, 7.768, 22.436], [5.188, 1.253, 17.552], [0.822, 1.266, 24.017], [0.822, 10.294, 22.629], [0.677, 2.427, 20.242], [6.79, 6.803, 19.229], [2.571, 8.651, 20.751], [0.761, 3.646, 18.673], [0.818, 2.518, 22.433], [6.345, 1.4, 20.019], [1.129, 0.554, 19.692], [9.765, 5.118, 18.878], [7.826, 8.038, 20.296], [9.572, 0.119, 24.443], [4.315, 2.518, 22.434], [5.923, 5.124, 18.823], [0.824, 5.045, 22.63], [2.573, 0.118, 24.444], [2.571, 3.411, 20.639], [6.069, 2.561, 24.388], [9.368, 6.647, 20.146], [0.605, 7.68, 16.572], [2.575, 5.368, 24.445], [4.322, 1.267, 24.018], [9.569, 2.561, 24.389], [4.322, 5.044, 22.63], [6.07, 7.81, 24.391], [9.572, 3.932, 22.917], [9.682, 5.372, 14.178], [7.823, 1.267, 24.016], [4.321, 10.294, 22.63], [7.331, 2.278, 16.543], [4.136, 6.029, 19.682], [6.071, 9.182, 22.919], [4.526, 2.341, 20.353], [7.818, 2.52, 22.433], [6.06, 3.879, 20.79], [9.814, 10.203, 18.841], [9.573, 5.369, 24.443], [9.713, 9.082, 20.772], [7.823, 5.046, 22.627], [5.907, 8.841, 20.769], [2.61, 1.113, 17.262], [7.813, 9.761, 19.249], [3.923, 2.13, 16.871], [8.218, 6.195, 14.633], [5.18, 2.856, 13.82], [8.145, 10.535, 15.178], [8.485, 9.725, 12.232], [5.222, 5.413, 17.043], [7.911, 9.063, 16.398], [4.28, 7.804, 20.342], [1.466, 0.918, 14.374], [3.465, 8.265, 14.061], [10.568, 9.381, 15.303], [1.244, 5.871, 19.741], [1.042, 10.558, 15.886], [7.644, 9.448, 13.709], [0.919, 8.627, 18.679], [5.743, 4.318, 14.66], [6.81, 1.977, 13.858], [7.679, 5.468, 15.93], [8.285, 7.988, 14.872], [5.883, 9.264, 13.674], [7.924, 1.831, 15.141], [2.094, 9.298, 16.653]]}, "run_times": ["melt and quench of 2 cells with the learned potential PET-MAD, 64 runs (168 atoms): 2,579 to 6,578 s each on 4 vCPUs (AMD EPYC, Intel Xeon).", "r²SCAN relaxation, 128 runs (168 atoms): 126 to 1,663 s each on 16 vCPUs (AMD EPYC, Intel Xeon).", "HSE06 single point, 4 runs (168 atoms): 616 to 1,709 s each on 16 vCPUs (AMD EPYC, Intel Xeon)."]}